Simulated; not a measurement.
{"kind": "the pinning of a ferroelectric domain wall by a point defect", "material": "AlN", "phase": "wurtzite (P6₃mc), whose non-polar parent has flat hexagonal layers. That phase is assumed, and needn't be the stable one, nor switch in practice", "condition": "on its own relaxed lattice", "wall": "180° wall on (11-20), the armchair inversion boundary", "defect": "a proton bound to N, with a charge of +1", "site": "at (0.667, 0.333, 0) of the non-polar parent's cell", "method": "Plane-wave PAW DFT at 0 K, with no applied field and no zero-point energy, in our DFT code, whose builds are named with the runs below. The main method is r²SCAN+rVV10, on whose forces the structures were relaxed. The periodic cell has 240 sites and two walls, and is 23 Å long. Its vectors are held at the clean cell's, midway through a step. The defect repeats every 9.9 Å along the wall, one to 107 Å², and every energy is for that area. A uniform background balances its charge, with no correction. Its images make a charged sheet, whose field can attract a wall that is more polarisable than a domain. One wall was put at 6 places, 1.6 Å apart. At each, the defect began on its own site, wherever the switching had carried that, and its diffusion wasn't searched. Deep in a domain the defect lies 7.0 Å or more from either wall. Each time DFT relaxed it, the learned potential PET-MAD then relaxed 11 shaken copies, and DFT tried the lowest other forms that it found, and those from the wall's other places, if any. A wall's stated distance leaves out any slide or lean of under a fifth of a step. At its lowest place, the host's moves and any empty site count from a clean cell whose wall lies only about there, which can shift them by 0.1 Å or more. A climbing elastic band joins each place to the next. It began on the clean wall's path, and on another too where PET-MAD found a lower one from other orders of the moving rows. The wall was held flat, so that all the rows of atoms in one plane reverse together, and PET-MAD proposed the band's steps. A wall that moves row by row meets lower barriers. The values in r²SCAN, PBEsol, LDA and HSE06 are single points on the main method's structures, stretched to each one's own lattice, which tend to agree better than separate relaxations would. Our DFT code's energies are on a shifted 2×2×1 k-mesh, at a cutoff of 540 eV (510 in HSE06). Its search for lower electronic states was on for each of those points, which were closed shells, without spin.", "numerical_checks": "For 55 cases in AlN, GaN and ZnO, a cell of 1.5 or 2 times the area, with longer columns, changed 54 bindings by 0.012 eV on average (7% of their mean size, and 0.15 eV at most, though some under 0.04 eV rose by half or more), and one by 0.22 eV, or 46% (GaN's N vacancy with a charge of +3, which took another form in the wider cell). But the barrier through the defect, less the clean wall's, fell in 46 of the 47 that have one, on average by about 100% of its mean size, and in nine enough to change its sign. For three defects in PbTiO₃, at 2.25 times the area, those two changes were 27% and 87%. For six at HfO₂'s Pbca wall, at twice the area, they were 7% and 104%, and for a charged vacancy the second changed sign. At another of HfO₂'s (010) walls three bindings fell by 8 to 38%, most for a charged vacancy that had held the wall partway through a step. So barriers, and such bindings, hold only for the cell that is named. Other walls of fluorites, and the niobates, hadn't been compared so. In 16 cases VASP's bindings on the same structures differed by 4% on average. Three times as many shaken copies changed none of 15 defects in AlN, HfO₂ and PbTiO₃ by over 1 meV, but shakes can miss a lower form altogether. Only fluorites can have had such starts, and the method says if they did. ", "series": ["The 180° wall on (11-20), the armchair inversion boundary, in AlN, on its own relaxed lattice, with a defect at (0.667, 0.333, 0) of the non-polar parent's cell, in a supercell of 240 sites, changing the defect"], "lab_check": "No measured barrier or binding energy was found, nor any directly measured wall energy, so those are unchecked. The main method met five of six marks on walls' structure and gap, which were set beforehand. At GaN's (10-10) wall one domain's Ga layers lie 7.5 pm along c from the other's N layers, against a measured 8 ± 1 (7% less), and the wall expands by 4.7 pm, against 0 ± 4, which is the miss (1.7% of the planes' spacing; Labat et al., doi:10.1021/acsnano.5b03857). That plane is lower than (11-20), as is seen. The gap there is unchanged within 0.4%, where luminescence suggests a fall of 0.55% (arXiv:1607.04036). That met its mark only barely, so small changes of a gap shouldn't be trusted. In GaN with 31% Sc, the steps between facing columns are 2% larger for the metals, and 15% smaller for N, than those imaged in a film that its authors modelled at that share (arXiv:2312.08645).", "frame": "The wall lies in the xy plane, with the domain A above it and B below, and a step moves it upwards, so that B grows. From the non-polar parent, A's cations are shifted against its anions towards +x, and B's towards −x, and at a 90° wall both towards +z as well. A row is a line of atoms along x.", "meanings": "The binding energy is how far the lowest of the wall's places lies below the defect deep in the domain that it prefers. It's about zero or negative for a defect that repels the wall. The highest climb is the largest rise from any place to a later one as the wall passes, where steps beyond those calculated are taken to have the clean barrier.", "binding_energy_eV": {"r²SCAN+rVV10": 0.45, "r²SCAN": 0.421, "PBEsol": 0.464, "LDA": 0.486, "HSE06": 0.442}, "energy_deep_in_B_less_that_deep_in_A_eV": {"r²SCAN+rVV10": 0.0, "r²SCAN": 0.0, "PBEsol": 0.0, "LDA": 0.0, "HSE06": 0.0}, "clean_wall's_barrier_eV": {"r²SCAN+rVV10": 2.042, "r²SCAN": 2.048, "PBEsol": 1.873, "LDA": 1.946, "HSE06": 2.017}, "barrier_of_the_step_through_the_defect_upwards_and_downwards_eV": {"r²SCAN+rVV10": [2.313, 2.313], "r²SCAN": [2.307, 2.307], "PBEsol": [2.178, 2.178], "LDA": [2.217, 2.217], "HSE06": [2.299, 2.299]}, "highest_climb_to_pass_the_defect_upwards_and_downwards_eV": {"r²SCAN+rVV10": [2.524, 2.523], "r²SCAN": [2.5, 2.499], "PBEsol": [2.369, 2.368], "LDA": [2.464, 2.463], "HSE06": [2.489, 2.488]}, "agreement": "The methods agree on the sign of the defect's binding energy to the wall, and span 13% of the largest value. The methods agree on the sign of the barrier of the step through the defect, as the mean of its two directions, less the clean wall's, and span 15% of the largest value. The methods agree on the sign of the highest climb to pass the defect, in the harder direction, less the clean wall's barrier, and span 13% of the largest value.", "as_the_wall_passes": {"states": ["defect deep in A", "wall 3.9 Å below the proton's anion", "top of band 1", "wall 2.3 Å below the proton's anion", "top of band 2", "wall 0.8 Å below the proton's anion", "top of band 3", "wall 0.8 Å above the proton's anion", "top of band 4", "wall 2.3 Å above the proton's anion", "top of band 5", "wall 3.9 Å above the proton's anion", "defect deep in B"], "energies_eV": {"r²SCAN+rVV10": [0.0, -0.018, 2.073, 0.101, 1.722, -0.45, 1.863, -0.45, 1.722, 0.101, 2.074, -0.018, 0.0], "r²SCAN": [0.0, -0.018, 2.078, 0.102, 1.744, -0.421, 1.885, -0.421, 1.744, 0.102, 2.078, -0.018, 0.0], "PBEsol": [0.0, -0.014, 1.904, 0.087, 1.553, -0.464, 1.714, -0.464, 1.553, 0.087, 1.904, -0.014, 0.0], "LDA": [0.0, -0.014, 1.978, 0.09, 1.61, -0.486, 1.731, -0.486, 1.61, 0.091, 1.978, -0.014, 0.0], "HSE06": [0.0, -0.017, 2.046, 0.096, 1.704, -0.442, 1.856, -0.442, 1.705, 0.097, 2.046, -0.017, 0.0]}}, "in_r²SCAN+rVV10": {"clean_wall_energy_mJ_per_m2": 299, "single_domain": {"lattice_Å": {"a": 3.104, "c": 4.973}, "change_of_polarisation_as_the_wall_passes_by_Berry_phases_µC_per_cm2": 269.7}, "deep_in_A": {"a proton bound to N": {"distances_to_the_nearest_counter_ions_Å": [1.01, 2.55], "Bader_charge": 0.24}, "furthest_move_of_a_host_atom": "Al, by 0.82 Å"}, "deep_in_B": {"a proton bound to N": {"distances_to_the_nearest_counter_ions_Å": [1.01, 2.55], "Bader_charge": 0.24}, "furthest_move_of_a_host_atom": "Al, by 0.82 Å"}, "at_the_lowest_of_the_wall's_places": {"a proton bound to N": {"distances_to_the_nearest_counter_ions_Å": [1.02, 2.4], "Bader_charge": 0.28}, "furthest_move_of_a_host_atom": "Al, by 0.82 Å"}}, "from_the_last_filled_level_to_the_first_empty_one_on_the_k-mesh_deep_in_A_deep_in_B_and_at_the_lowest_place_eV": {"about": "The charged sheet bends the bands across this cell, which can narrow these by 1 eV or more, and in a squat cell its images can widen them. So they're neither the crystal's gap nor a lone defect's level.", "r²SCAN+rVV10": [5.13, 5.13, 5.16], "HSE06": [5.91, 5.91, 5.92], "with_the_walls_and_no_defect": {"r²SCAN+rVV10": 5.43, "HSE06": 6.19}}, "structure_in_r²SCAN+rVV10": {"about": "The atoms within 3.9 Å of the defect at the lowest of the wall's places, in Å from it.", "atoms": ["H 0.000 0.000 0.000", "N -0.922 0.210 0.387", "Al 1.967 0.281 0.519", "Al -1.425 -1.599 0.411", "Al -1.430 1.168 -1.168", "Al -0.585 1.130 2.024", "N 1.784 1.143 -1.116", "N 1.781 -1.550 0.428", "N 1.318 1.126 2.029", "N -0.762 0.242 -2.654", "N -0.758 -2.449 -1.102", "Al 1.144 0.235 -2.659", "Al 1.143 -2.440 -1.097", "N -0.758 2.909 -1.124", "Al 1.138 2.916 -1.110", "Al -1.338 -1.560 -2.677", "N -1.262 -2.474 2.041", "N 1.725 -1.556 -2.658", "N -3.315 1.128 -1.122", "N -3.342 -1.564 0.426", "Al 1.846 -2.485 2.065", "N -1.204 2.881 2.031", "N -1.216 0.228 3.544"]}, "notes_on_the_results": {"doubts": ["Deep in A the defect shifted 1 of the rows beside it by over a third of a reversal.", "Deep in B the defect shifted 1 of the rows beside it by over a third of a reversal."]}, "run_times": ["r²SCAN+rVV10 relaxation of the unit cell in our DFT code, with starts or steps proposed by the learned potential PET-MAD, and its Berry phases (4 atoms): 26 s on 8 vCPUs (AMD EPYC).", "r²SCAN+rVV10 relaxations and elastic bands of a clean wall in our DFT code, with starts or steps proposed by the learned potential PET-MAD (60 atoms): 322 s on 8 vCPUs (AMD EPYC).", "r²SCAN+rVV10 single points in our DFT code, with a search for lower electronic states (60 atoms): 61 s on 8 vCPUs (AMD EPYC).", "r²SCAN+rVV10 relaxations and elastic bands of the clean wall in the defect's cell, in our DFT code, with starts or steps proposed by the learned potential PET-MAD (240 atoms): 3,493 s on 16 vCPUs (AMD EPYC).", "r²SCAN+rVV10 relaxations of the defect with the wall at one place, in our DFT code, with starts or steps proposed by the learned potential PET-MAD, 8 runs (241 atoms): 406 to 590 s each on 16 vCPUs (AMD EPYC).", "r²SCAN+rVV10 relaxations in our DFT code, where the defect's forms at the wall's places differed, from each other's (241 atoms): 1,241 s on 16 vCPUs (AMD EPYC).", "r²SCAN+rVV10 elastic bands of one step of the wall, in our DFT code, with starts or steps proposed by the learned potential PET-MAD, 5 runs (241 atoms): 1,131 to 5,634 s each on 16 vCPUs (AMD EPYC).", "r²SCAN+rVV10 elastic band in our DFT code, repeated with more images, with starts or steps proposed by the learned potential PET-MAD (241 atoms): 1,715 s on 16 vCPUs (AMD EPYC).", "r²SCAN+rVV10 single points in our DFT code, with a search for lower electronic states, 2 runs (240 to 241 atoms): 378 to 916 s each on 16 vCPUs (AMD EPYC).", "r²SCAN relaxation of the unit cell in our DFT code, with starts or steps proposed by the learned potential PET-MAD, and its Berry phases (4 atoms): 22 s on 8 vCPUs (AMD EPYC).", "r²SCAN single points in our DFT code, with a search for lower electronic states, 2 runs (240 to 241 atoms): 807 to 879 s each on 16 vCPUs (Intel Xeon).", "PBEsol relaxation of the unit cell in our DFT code, with starts or steps proposed by the learned potential PET-MAD, and its Berry phases (4 atoms): 20 s on 8 vCPUs (AMD EPYC).", "PBEsol single points in our DFT code, with a search for lower electronic states, 2 runs (240 to 241 atoms): 165 to 491 s each on 16 vCPUs (AMD EPYC).", "LDA relaxation of the unit cell in our DFT code, with starts or steps proposed by the learned potential PET-MAD, and its Berry phases (4 atoms): 17 s on 8 vCPUs (AMD EPYC).", "LDA single points in our DFT code, with a search for lower electronic states, 2 runs (240 to 241 atoms): 189 to 392 s each on 16 vCPUs (AMD EPYC).", "HSE06 relaxation of the unit cell in our DFT code, with starts or steps proposed by the learned potential PET-MAD (4 atoms): 19 s on 8 vCPUs (AMD EPYC).", "HSE06 single points in our DFT code, with a search for lower electronic states, 2 runs (240 to 241 atoms): 85 to 162 s each on one H200."]}